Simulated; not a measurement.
{"formula": "K2NaH3", "space_group": "P-3m1", "property": "band gap", "method": {"name": "HSE06, without phonons or spin–orbit coupling, but for the values that name the coupling", "program": "dft", "known_error": "In our tests on crystals other than halides to which it gave 4 to 6 eV, HSE06 missed 14 measured band gaps by 0.4 eV on average, nearly always too narrow, and 28 edges of absorption by as much, either way."}, "notes": ["HSE06's band edges were sought on its k-mesh, at points where the ground state's bands lie at or near their edges, and where its own levels pointed to a narrower gap. So a place that symmetry doesn't fix is usually taken from those bands, and is only rough.", "Coordinates of k are in the reciprocal axes of the conventional cell."], "structure": {"cell": {"a": 3.788, "c": 9.41}, "sites": [["K", "2d", "1/3", "2/3", 0.3217], ["Na", "1a", 0, 0, 0], ["H", "1b", 0, 0, 0.5], ["H", "2d", "1/3", "2/3", 0.8582]], "relaxed_in": "r²SCAN", "starting_structure": "a calculated one from the Open Quantum Materials Database"}, "values": {"band_gap_eV": 4.47, "gap_type": "indirect", "valence_top_at": "M", "conduction_bottom_at": "L", "least_direct_gap_eV": 4.59, "least_direct_gap_at": "near k = (0.49, 0, 0.39)", "band_gap_with_spin_orbit_eV": 4.47}, "ground_state": {"method": "r²SCAN", "program": "dft", "energy_above_hull_meV_per_atom": 31, "band_gap_eV": 3.88, "magnetic_order": "none"}, "notes_on_the_results": {"notes": ["Spin–orbit coupling doesn't change the gap in r²SCAN on this structure, and so is taken not to change HSE06's."]}, "run_times": {"this_property": ["HSE06 single point with band energies (6 atoms, 50 k-points, bands at 5 k-points): 9 s on 16 vCPUs (Intel Xeon).", "r²SCAN+SOC single point with band energies (6 atoms, 72 k-points, with a search for the band edges over many further k-points): 7 s on 16 vCPUs (Intel Xeon).", "Together these used 4.3 vCPU-minutes.", "Of these, the runs added for a study of the band edges with spin–orbit coupling (methods run: r²SCAN+SOC) used 1.9 vCPU-minutes.", "A calculation may also rest on runs that weren't added for it."]}}